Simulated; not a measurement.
{"film": "amorphous In–Ga–Zn oxide (In:Ga:Zn = 4:1:1)", "defect": "an oxygen vacancy", "series": "Oxygen vacancies in amorphous In–Ga–Zn oxide (In:Ga:Zn = 4:1:1), from site to site", "method": "Plane-wave PAW DFT in our DFT code, at the one k-point (¼, ¼, ¼) and at the film's own fixed lattice. r²SCAN found the structures, with the middle of a smooth cutoff at 330 eV in the searches and then at 540 eV. HSE06, DD-PBE0 and HISS are single points at those structures, at 510 eV. DD-PBE0 has 1/ε∞ = 0.257 of exact exchange, by the film's calculated ε∞, and HISS is a double range-separated hybrid. An even number of electrons was relaxed without spin, and then tested for a lower magnetic state in r²SCAN, but in the hybrids only at saddles with a narrow gap. \"HSE06, relaxed\" is no single point, but has each structure converged again in HSE06. At each charge DFT relaxed starting structures about the site, and for a full shell that stayed there a learned potential proposed more. The lowest form at the site was taken, which needn't be the lowest in the cell. Where hops were searched, it then settled, step by step, into any lower minimum that it reaches with its electrons kept, either over less than 0.2 eV or, if that minimum is no hop away, by a way no higher than its lowest hop. Values are for the settled form unless they say otherwise. A vacancy lies at that O site of the perfect film which is left over when all O are matched to those by the least movement, so it can move while trapped electrons stay on some of the same metals. An ionised one often settles at another site, and its main level then includes that move. Annealing, which wasn't done, would let an ionised one find lower sites and the glass close up further about it, and so raise its levels. A formation energy has the Fermi level at the conduction edge, counts O from ½O₂ and H from ½H₂ at rest, and has Kumagai and Oba's correction for a charge's images. A level (q/q′) is the Fermi level at which those charges tie. Levels are counted from the same method's conduction edge in the perfect cell, with its atoms at rest, so a negative one is in the gap and a positive one in the band. That edge is at Γ, from a 2×2×2 mesh. Electrons that spread over more than a quarter of the atoms are the band's, and give no value. Atoms' shares and charges, lengths and harmonic wavenumbers are r²SCAN's. A free energy adds the ideal gas and three modes for each atom that comes or goes, and no other change in the film's vibrations or edges. To see whether the glass itself had relaxed, each full shell's form was undone, with any missing O put back in the best of up to 25 holes. A form one hop away wasn't, and may include such a gain. It's the end of one of the lowest few hops, and others may end lower. In, Ga and Zn count as bonded to O within 2.65, 2.35 and 2.5 Å, and to H within 2.45, 2.2 and 2.25. A bond to O is broken or made if it passes that by 0.15 Å on both sides. Coordinates are in Å from the O, the vacant site, the H or the middle of two H.", "film's_making": "The film is modelled by 7 cubic, periodic and stoichiometric cells of 174 atoms, with no surface and no hydrogen of their own. A learned potential cooled each from a melt, at 10 K/ps from 1,900 to 700 K, at no pressure. 1 more of this film's cells was dropped for beginning to crystallise. r²SCAN relaxed the cells to zero pressure, though a cube keeps a shear stress of about 1 GPa, and aged them: it put a vacancy (neutral, and +2) or a proton at each O, or a hydride beside each metal atom, relaxed, undid that and relaxed again, and kept any form that was over 0.04 eV lower with no O–O or metal–metal bond. A wider search can still find lower ones. A sputtered or ALD film isn't made so, and its structure may differ.", "known_errors": "At 34 sites r²SCAN's search was repeated with twice the effort and another seed. Of their 60 forms, 49 kept their energy within 0.05 eV. Seven came out lower, by up to 0.4 eV (about 30% of r²SCAN's gap), and four higher, by up to 0.75. Forms in five compositions were relaxed again in cells eight times as large, in r²SCAN at the lower cutoff and with no new search. Some bare vacancies then gave their electrons to the band, and fell by 0.4 to 1.5 eV (30% of r²SCAN's gap or more), so the small cell can hold forms that a film wouldn't. They were all three neutral ones whose filled level lay within 0.3 eV of the conduction edge, three of 13 from there to 0.7, and seven of nine at +1 within 0.6, but none of 13 deeper forms. With electrons kept at the defect, 39 levels moved by 0.05 eV (root mean square; 4% of that gap), and 81 formation energies by 0.06, but 20 others, in which more than five atoms move over 0.5 Å, by 0.18 (15%). At the same structures, 16 r²SCAN levels differed in VASP by 0.04 eV, and 40 formation energies by 0.07 (root mean squares; 3 and 5% of the gap). From each method's conduction edge, 29 levels lay on average 0.57 eV higher in r²SCAN than in the RPA with G₀W₀'s edge, and 0.40 higher in HSE06 (19 and 14% of G₀W₀'s gap). DD-PBE0's and HISS's differed from the RPA's by 2 and 5% of it (root mean squares), though their gaps are 17% wider. Where the ionised vacancy barely stays at its site, how far it settles depends on the search. ", "lab_check": "We found no measured thermodynamic level or formation energy of this defect in an amorphous film, so those and their trends with composition are unchecked. In crystalline ZnO, each method makes the vacancy deep, with no stable +1 charge, as is observed. Its filled level's depth there was 32% (1.0 eV) less than its absorption peak's energy in HSE06, which misses our bar of 0.8 eV, and 9 to 11% less in DD-PBE0 and HISS. With no bar set, 53 neutral vacancies' filled levels in amorphous InGaZnO₄ were compared with the mean optical depths of states in two sorts of transistor, which were put down to vacancies only by comparison with DFT. On average HSE06's were 17 and 31% too shallow, DD-PBE0's 36 and 13% too deep, and HISS's within 15%. HSE06's gap of amorphous InGaZnO₄ is 21% under measured ones, and DD-PBE0's and HISS's are 8 to 9% over.", "cell": {"atoms": "In48 Ga12 Zn12 O102", "side_Å": 13.17, "film's_density_g/cm³": 6.37}, "site": "cell 6, site 170 (In3), an O that was chosen at random, apart from its cell's others", "that_O_in_the_perfect_film": {"its_metals_(and_how_many_O_each_has)": "In at 2.07 Å (6 O), In at 2.10 Å (6 O), In at 2.23 Å (6 O)", "Bader_charge_e": -1.28, "electron's_potential_energy_over_the_mean_at_O_eV": 0.69, "atoms_within_3.5_Å_xyz": "O 0.00 0.00 0.00; In 1.03 -1.67 0.65; In 0.51 1.45 1.43; In -1.85 0.52 -1.13; O -1.68 2.06 0.53; O 2.17 0.01 1.84; O -0.88 -0.52 -2.74; O -0.92 -2.16 1.80; In -2.11 -0.49 2.17; O -2.99 -0.72 0.23; O -0.66 2.26 -2.00; In 0.69 0.71 -2.96; O -0.64 0.72 2.98; O 2.19 -2.06 -1.08; O 2.47 0.98 -2.02; O 0.90 3.23 0.43; Zn 2.24 2.43 -0.88"}, "cell's_gap_eV": {"r²SCAN": 1.11, "HSE06": 2.15, "DD-PBE0": 2.91, "HISS": 3.1, "HSE06, relaxed": 2.23}, "calculated_static_permittivity_in_the_correction": 14.0, "charges": [{"charge": "+2", "starting_structures": "27, of which 3 went to another place or bonding", "film's_change": {"furthest_move": "O by 0.79 Å", "move_over_0.5_Å": "2 O, 1 In and 1 Zn", "bonds_broken": "1 Ga–O and 1 Zn–O", "bonds_made": "1 In–O and 1 Zn–O"}, "atoms_within_3.5_Å_xyz": "In 1.19 -1.74 0.81; O -1.62 1.57 0.68; In -2.13 0.64 -1.22; O -0.83 -0.53 -2.40; O 2.02 0.03 1.67; In 0.30 2.04 1.83; O -0.79 -2.04 1.69; In -2.06 -0.41 2.15; O 2.15 -2.01 -1.00; O -3.01 -0.74 0.20; O -0.80 2.26 -1.99; In 0.64 0.74 -2.98; O -0.46 0.60 3.10; O 2.42 0.93 -1.99; O 0.91 3.18 0.29; Zn 2.30 2.35 -0.81", "formation_energy_eV": {"r²SCAN": 2.37, "HSE06": 2.48, "DD-PBE0": 3.16, "HISS": 3.54, "HSE06, relaxed": 2.61}, "of_which_the_images'_correction_in_r²SCAN_eV": 0.43, "a_lower_form_one_hop_away": {"hop": "the vacancy moves", "barrier_in_r²SCAN_eV": 0.26, "formation_energy_eV": {"r²SCAN": 1.63, "HSE06": 1.64, "DD-PBE0": 2.32, "HISS": 2.55, "HSE06, relaxed": 1.78}}}, {"charge": "+1", "starting_structures": "3, of which 3 gave electrons to the conduction band", "no_form": "r²SCAN found none here, and the hybrids weren't tried."}, {"charge": "0", "starting_structures": "38, of which 20 gave electrons to the conduction band", "trapped_electrons": {"of_the_highest_filled_level": "In with 4 O has 19% (and gains 0.57 e), In with 5 O has 15% (and gains 0.44 e)", "closest_of_those_metals": "In–In at 2.90 Å, against 3.26 in the perfect film"}, "film's_change": {"furthest_move": "In by 0.38 Å", "bonds_broken": "1 In–O"}, "atoms_within_3.5_Å_xyz": "In 0.50 1.16 1.19; In 1.11 -1.64 0.71; In -2.09 0.64 -1.26; O -1.69 1.94 0.46; O -0.85 -0.54 -2.50; O -0.93 -2.15 1.78; O 2.33 0.03 1.89; O -2.97 -0.68 0.18; O -0.62 0.75 2.89; O -0.71 2.23 -2.01; In -2.13 -0.52 2.20; In 0.67 0.72 -2.98; O 2.20 -2.07 -1.05; O 0.89 3.12 0.45; O 2.44 0.94 -1.99; Zn 2.31 2.40 -0.84", "trapped_electrons'_Kohn–Sham_level_eV": {"r²SCAN": -0.25, "HSE06": -0.67, "DD-PBE0": -1.34, "HISS": -1.05, "HSE06, relaxed": -1.15}, "formation_energy_eV": {"r²SCAN": 3.26, "HSE06": 3.01, "DD-PBE0": 3.05, "HISS": 3.46, "HSE06, relaxed": 2.97}}], "level_(+2/0)_from_the_conduction_edge_eV": {"r²SCAN": 0.45, "HSE06": 0.26, "DD-PBE0": -0.06, "HISS": -0.04, "HSE06, relaxed": 0.18}, "that_level_with_the_lower_forms_one_hop_away_eV": {"r²SCAN": 0.82, "HSE06": 0.68, "DD-PBE0": 0.36, "HISS": 0.46, "HSE06, relaxed": 0.59}, "stable_charge_at_the_conduction_edge,_before_any_hop": {"r²SCAN": "+2", "HSE06": "+2", "DD-PBE0": "0", "HISS": "0", "HSE06, relaxed": "+2"}, "those_methods_agree_on_it": false, "notes": ["At charge 0, in r²SCAN, the highest filled level lies over the conduction edge or within 0.3 eV of it, so in a larger cell the band may take its electrons.", "At charge 0, r²SCAN's search found a way under 0.2 eV high on which it gives electrons to the conduction band.", "In DD-PBE0 and HISS, the other charge is the stable one after that hop."], "note_on_the_runs": "A run of rough relaxations has up to four, with the time of all and the steps of the longest.", "run_times": ["rough r²SCAN relaxations of a search, in our DFT code, 29 runs (173 to 174 atoms): 60 to 811 s each on 8 vCPUs (AMD EPYC).", "relaxations with a learned potential, and not DFT, 2 runs (173 atoms): 8 to 9 s each on one shared H100.", "r²SCAN relaxation and single point, in our DFT code, 3 runs (173 to 174 atoms): 270 to 290 s each on 8 vCPUs (AMD EPYC).", "single points in HSE06, DD-PBE0, HISS, with the search for lower states, in our DFT code, 3 runs (173 to 174 atoms): 40 to 54 s each on one H200.", "HSE06 relaxation and single point, in our DFT code, 3 runs (173 to 174 atoms): 25 to 30 s each on one H200.", "the molecule O₂ in each method, in our DFT code (2 atoms): 58 s on one H200.", "r²SCAN force constants by finite differences, in our DFT code (174 atoms): 310 s on 8 vCPUs (AMD EPYC).", "single points in r²SCAN, HSE06, DD-PBE0, HISS, with the search for lower states, in our DFT code (174 atoms): 136 s on one H200.", "single points in HSE06, with the search for lower states, in our DFT code (174 atoms): 39 s on one H200."]}